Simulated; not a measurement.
{"material": "amorphous SiO₂/largely crystalline HfO₂ with an oxide layer of 75% Ra and 25% Ta", "family": "dipole layers between amorphous silica and largely crystalline hafnia", "design": {"dopant": "Ra", "codopant": "Ta", "share": 25}, "added_cations_1e14_per_cm2": {"Ra": 5.44, "Ta": 1.81}, "method": "Learned potentials made this structure. NEP89 quenched the two films, and PET-MAD relaxed them, and then, with every mass set to 25 u, melted the middle of the stack at 5000 K, held it at 3200 K for 4.5 ps, cooled it to 1400 K in 9 ps and then to 100 K, and relaxed it. r²SCAN at 500 eV (PAW, Γ point, dipole correction) then relaxed it for up to 12 steps, towards 0.12 eV/Å. Atoms tagged 0 stayed where the potentials put them, and those tagged 2 moved as one body. The undoped stacks' and crystalline oxides' values were calculated beforehand in the DFT code, with the same PAW files. A threshold shift is the vacuum step of a blank, which is the same stack with a layer of HfO₂, less this stack's.", "check_against_measurements": "This method missed its check: for six elements, differences between mean shifts were 0.32 V off, where 0.25 was allowed and predicting no change gives 0.44. That supports a large change's direction, and not its size. The other quantities are unchecked. No measured shift was compared for Ra.", "limits": "There is no silicon channel, gate metal or fixed charge, and the layer was put at the interface by hand. The potentials have no explicit long-range electrostatics. PET-MAD's energies favour large dipoles more than r²SCAN's do, so it probably exaggerates differences between layers. The slab's free faces can set its gap. The melt's height is fixed by an assumed volume for each oxide, which the added thickness mostly repeats.", "note": "This is one small glass. Its step scatters from glass to glass by 0.6 to 1.2 V, depending on the layer, so only the mean of many is a prediction. A state's shares are as the DFT code divides it among the atoms, and another division would give other shares.", "zero_of_the_shifts": "The blank only adds HfO₂ to HfO₂, which should shift nothing, yet its vacuum step lies 0.26 ± 0.05 V from that of the stack with no layer, for an unknown cause. So the zero of these shifts is unsure by about that much, and those from the blank were mostly more negative than the measured ones.", "threshold_shift_of_all_cells_V": {"mean": -0.951, "standard_error": 0.089, "cells": 128, "mean_from_the_stack_with_no_layer": -0.686}, "r2SCAN": {"vacuum_step_hafnia_less_silica_eV": -1.982, "slab_gap_eV": 3.13, "highest_filled_state_shares": {"Si": 0.04, "O": 0.92, "Hf": 0.0, "Ta": 0.0, "Ra": 0.04}, "lowest_empty_state_shares": {"Si": 0.0, "O": 0.4, "Hf": 0.59, "Ta": 0.0, "Ra": 0.01}, "threshold_shift_V": 0.439, "largest_force_left_eV_per_angstrom": 0.309, "dopants": {"Ra": {"effective_coordination_number": 5.3, "oxygen_bond_angstrom": 2.781, "share_of_its_oxygens_on_Si": 0.46, "share_of_its_oxygens_on_Hf": 0.5}, "Ta": {"effective_coordination_number": 3.94, "oxygen_bond_angstrom": 1.862, "share_of_its_oxygens_on_Si": 0.56, "share_of_its_oxygens_on_Hf": 0.0}}, "Si_O_Si_bridges": 41, "oxygens_on_one_Si": 14, "O_O_bonds": 0}, "structure_from_the_learned_potentials": {"cell_angstrom": [10.5, 10.5, 30.0], "elements": "Si O Si Si Si O O O O Si O O Si O O O O O Si O O Si O O Si Si O Si O Si O O O O Si O O Si O Si O O O Si Si O Si Si Si O Si O O O Si O O O O O O O O Si O O O O O Si O O Hf O Hf O O O O O O Hf O O O Hf Hf O Hf O O Hf Hf Hf O O Hf O Hf O O Hf Hf Hf O Hf O O O Hf O O Hf Hf Hf O O O O O O Hf O O Hf O O O O O O O O O O Hf O O Hf Hf O O O O O O O Ta O Ra Ra O Ra O Ra O O O O Ra O Ra Ta", "tags": "0000100111000100000111001101100111011011100001101100001110011011110010002212121222122121222221112111211221222211221221211221112222211111121111111111111111111111111", "positions_angstrom": [[8.664, 9.329, 6.222], [10.185, 8.838, 6.161], [7.684, 6.596, 6.075], [7.259, 2.282, 8.501], [8.263, 7.283, 11.47], [2.057, 10.131, 6.143], [5.978, 1.662, 7.708], [0.075, 4.668, 9.784], [4.212, 7.57, 11.959], [2.728, 2.37, 9.121], [9.453, 3.037, 5.228], [3.985, 9.291, 7.618], [4.941, 5.082, 6.248], [1.936, 2.196, 10.568], [10.035, 4.465, 7.478], [1.264, 8.725, 8.207], [8.048, 9.364, 7.742], [1.68, 3.224, 8.275], [7.469, 8.053, 8.542], [6.349, 10.409, 19.154], [3.36, 7.421, 9.225], [3.689, 0.522, 16.819], [6.226, 5.941, 5.732], [8.746, 0.332, 5.612], [5.195, 4.41, 9.198], [5.233, 6.275, 11.893], [8.416, 2.32, 7.386], [1.015, 2.854, 11.751], [4.083, 3.227, 9.455], [5.539, 1.998, 6.162], [4.389, 0.881, 5.891], [4.959, 1.754, 13.343], [1.028, 6.92, 10.378], [7.617, 1.538, 9.841], [3.386, 0.126, 6.933], [7.285, 7.626, 15.091], [9.911, 2.752, 12.023], [2.026, 5.938, 6.096], [8.624, 8.514, 12.496], [3.669, 9.026, 11.45], [6.686, 3.784, 9.051], [6.88, 1.986, 5.239], [7.811, 8.13, 5.474], [4.512, 8.522, 8.92], [0.859, 4.606, 8.392], [1.449, 2.147, 13.151], [8.161, 7.483, 16.556], [1.22, 8.806, 6.586], [0.343, 5.616, 11.038], [5.159, 5.409, 10.494], [9.922, 4.499, 5.849], [8.8, 5.603, 5.453], [1.813, 5.718, 7.697], [5.887, 7.891, 8.401], [4.511, 0.308, 13.751], [6.808, 6.797, 11.978], [4.723, 9.435, 10.26], [4.932, 5.23, 7.852], [3.539, 5.602, 5.63], [3.542, 10.03, 12.699], [2.614, 1.754, 17.21], [0.9, 5.006, 5.332], [2.195, 9.093, 10.752], [1.872, 8.025, 9.55], [8.119, 7.934, 10.014], [9.411, 6.126, 11.656], [4.967, 3.49, 5.938], [1.839, 7.519, 5.843], [5.813, 9.773, 13.827], [8.409, 1.913, 5.815], [7.998, 6.759, 7.69], [3.024, 1.074, 8.176], [6.407, 5.333, 23.246], [7.518, 3.583, 22.955], [5.031, 0.02, 20.64], [10.24, 0.08, 22.758], [3.414, 3.13, 19.561], [7.849, 1.834, 24.769], [8.861, 5.313, 20.834], [5.04, 1.83, 24.721], [10.239, 3.576, 22.754], [3.742, 0.08, 24.344], [3.426, 7.152, 19.029], [2.27, 0.079, 22.952], [7.52, 0.085, 22.956], [2.331, 8.916, 19.425], [1.155, 1.83, 23.235], [6.224, 5.334, 21.035], [1.157, 8.83, 23.237], [2.598, 8.831, 24.767], [2.597, 1.833, 24.76], [8.994, 3.58, 24.342], [1.156, 5.329, 23.236], [9.88, 3.573, 20.533], [0.492, 4.317, 14.607], [5.026, 1.403, 17.122], [6.407, 8.834, 23.244], [3.269, 0.434, 19.741], [10.091, 7.07, 20.615], [0.976, 7.077, 19.087], [4.991, 0.083, 22.761], [4.781, 7.085, 20.652], [2.241, 5.406, 19.457], [8.994, 0.082, 24.344], [7.851, 5.331, 24.772], [1.872, 1.808, 19.214], [10.292, 1.831, 24.714], [5.041, 5.332, 24.72], [2.269, 7.08, 22.954], [6.404, 1.833, 23.245], [7.608, 6.039, 17.086], [5.805, 1.878, 21.07], [3.743, 7.079, 24.346], [3.74, 3.58, 24.344], [10.098, 0.135, 20.69], [10.237, 7.079, 22.754], [5.04, 8.83, 24.717], [6.189, 8.746, 21.126], [2.598, 5.33, 24.766], [0.745, 0.027, 18.952], [8.998, 1.722, 20.291], [8.996, 7.08, 24.345], [7.85, 8.836, 24.771], [0.979, 1.811, 21.073], [4.987, 3.7, 20.69], [3.672, 5.353, 20.857], [4.989, 7.08, 22.761], [10.292, 5.328, 24.71], [4.989, 3.58, 22.762], [2.27, 3.582, 22.949], [10.292, 8.825, 24.713], [0.882, 5.358, 21.062], [2.811, 4.845, 17.581], [8.921, 9.03, 20.593], [0.967, 8.836, 21.048], [7.358, 8.687, 19.356], [0.85, 3.632, 19.099], [7.519, 7.084, 22.961], [7.5, 5.411, 19.23], [4.272, 3.375, 17.531], [9.705, 7.593, 16.159], [8.7, 3.893, 18.735], [5.808, 3.984, 18.784], [4.957, 4.288, 16.029], [8.353, 3.083, 14.337], [6.084, 7.094, 19.083], [8.533, 10.288, 14.764], [7.545, 9.077, 13.952], [4.959, 5.391, 13.157], [0.621, 9.776, 15.683], [10.439, 5.163, 16.879], [1.298, 4.565, 11.887], [4.8, 6.839, 16.469], [8.726, 7.062, 19.108], [7.748, 1.7, 17.426], [7.63, 8.819, 17.332], [3.715, 8.816, 20.861], [3.163, 9.607, 17.458], [3.68, 0.191, 15.189], [7.187, 2.848, 11.912], [10.385, 1.695, 15.703], [3.365, 3.743, 14.037], [10.14, 2.759, 14.187]]}, "structure_after_r2SCAN": {"cell_angstrom": [10.5, 10.5, 30.0], "elements": "Si O Si Si Si O O O O Si O O Si O O O O O Si O O Si O O Si Si O Si O Si O O O O Si O O Si O Si O O O Si Si O Si Si Si O Si O O O Si O O O O O O O O Si O O O O O Si O O Hf O Hf O O O O O O Hf O O O Hf Hf O Hf O O Hf Hf Hf O O Hf O Hf O O Hf Hf Hf O Hf O O O Hf O O Hf Hf Hf O O O O O O Hf O O Hf O O O O O O O O O O Hf O O Hf Hf O O O O O O O Ta O Ra Ra O Ra O Ra O O O O Ra O Ra Ta", "tags": "0000100111000100000111001101100111011011100001101100001110011011110010002212121222122121222221112111211221222211221221211221112222211111121111111111111111111111111", "positions_angstrom": [[8.664, 9.329, 6.222], [10.185, 8.838, 6.161], [7.684, 6.596, 6.075], [7.259, 2.282, 8.501], [8.337, 7.257, 11.443], [2.057, 10.131, 6.143], [5.978, 1.662, 7.708], [0.112, 4.726, 9.786], [4.308, 7.532, 11.934], [2.759, 2.386, 9.109], [9.453, 3.037, 5.228], [3.985, 9.291, 7.618], [4.941, 5.082, 6.248], [2.016, 2.208, 10.568], [10.035, 4.465, 7.478], [1.264, 8.725, 8.207], [8.048, 9.364, 7.742], [1.68, 3.224, 8.275], [7.469, 8.053, 8.542], [7.427, 10.566, 19.192], [3.351, 7.445, 9.244], [4.52, 0.664, 16.817], [6.226, 5.941, 5.732], [8.746, 0.332, 5.612], [5.232, 4.41, 9.189], [5.326, 6.236, 11.887], [8.416, 2.32, 7.386], [1.254, 2.932, 11.813], [4.112, 3.239, 9.411], [5.539, 1.998, 6.162], [4.389, 0.881, 5.891], [5.292, 1.792, 13.14], [1.017, 7.012, 10.414], [7.645, 1.579, 9.854], [3.386, 0.126, 6.933], [8.1, 7.875, 15.21], [10.168, 2.768, 12.152], [2.026, 5.938, 6.096], [8.819, 8.514, 12.376], [3.818, 9.019, 11.486], [6.72, 3.797, 9.015], [6.88, 1.986, 5.239], [7.811, 8.13, 5.474], [4.512, 8.522, 8.92], [0.859, 4.606, 8.392], [1.809, 2.283, 13.198], [9.189, 7.702, 16.524], [1.22, 8.806, 6.586], [0.424, 5.648, 11.046], [5.231, 5.405, 10.478], [9.922, 4.499, 5.849], [8.8, 5.603, 5.453], [1.813, 5.718, 7.697], [5.887, 7.891, 8.401], [4.975, 0.362, 13.691], [6.898, 6.771, 11.97], [4.79, 9.44, 10.244], [4.932, 5.23, 7.852], [3.539, 5.602, 5.63], [3.902, 9.97, 12.801], [3.561, 1.958, 17.286], [0.9, 5.006, 5.332], [2.304, 9.119, 10.843], [1.891, 8.093, 9.596], [8.161, 7.895, 9.985], [9.463, 6.081, 11.663], [4.967, 3.49, 5.938], [1.839, 7.519, 5.843], [6.323, 9.913, 13.868], [8.409, 1.913, 5.815], [7.998, 6.759, 7.69], [3.024, 1.074, 8.176], [7.534, 5.518, 23.32], [8.646, 3.768, 23.03], [6.15, 0.202, 20.69], [11.367, 0.266, 22.832], [4.511, 3.282, 19.673], [8.976, 2.019, 24.844], [9.973, 5.496, 20.914], [6.168, 2.015, 24.796], [11.366, 3.761, 22.828], [4.87, 0.265, 24.419], [4.511, 7.32, 19.117], [3.398, 0.265, 23.027], [8.648, 0.27, 23.03], [3.411, 9.103, 19.47], [2.282, 2.015, 23.309], [7.353, 5.504, 21.103], [2.284, 9.015, 23.311], [3.726, 9.016, 24.841], [3.725, 2.018, 24.835], [10.122, 3.765, 24.417], [2.284, 5.514, 23.31], [10.963, 3.752, 20.59], [0.601, 4.476, 14.63], [5.936, 1.417, 17.051], [7.535, 9.02, 23.318], [4.396, 0.614, 19.772], [11.199, 7.256, 20.677], [2.059, 7.231, 19.156], [6.118, 0.268, 22.836], [5.884, 7.277, 20.71], [3.345, 5.571, 19.527], [10.121, 0.268, 24.418], [8.978, 5.516, 24.846], [2.96, 1.982, 19.322], [11.42, 2.016, 24.788], [6.168, 5.517, 24.794], [3.396, 7.265, 23.028], [7.532, 2.019, 23.319], [8.679, 6.274, 17.144], [6.909, 2.056, 21.164], [4.87, 7.264, 24.42], [4.868, 3.765, 24.419], [11.19, 0.325, 20.777], [11.365, 7.264, 22.828], [6.168, 9.015, 24.791], [7.316, 8.931, 21.2], [3.725, 5.515, 24.84], [1.848, 0.218, 19.095], [10.087, 1.914, 20.484], [10.124, 7.266, 24.419], [8.978, 9.022, 24.845], [2.098, 1.988, 21.178], [6.105, 3.878, 20.737], [4.801, 5.528, 20.92], [6.117, 7.266, 22.835], [11.42, 5.514, 24.785], [6.117, 3.766, 22.836], [3.397, 3.767, 23.023], [11.42, 9.011, 24.787], [2.01, 5.553, 21.158], [3.916, 4.972, 17.662], [10.032, 9.213, 20.634], [2.085, 9.003, 21.138], [8.47, 8.859, 19.39], [1.945, 3.816, 19.194], [8.646, 7.269, 23.035], [8.6, 5.574, 19.286], [5.343, 3.435, 17.584], [10.691, 7.744, 15.989], [9.774, 4.049, 18.821], [6.869, 4.173, 18.811], [5.919, 4.246, 16.016], [8.667, 2.83, 14.574], [7.178, 7.286, 19.149], [9.283, 10.419, 14.482], [8.087, 9.237, 13.934], [5.09, 5.329, 13.142], [1.467, 9.98, 15.214], [11.418, 5.316, 16.971], [1.458, 4.643, 11.838], [5.855, 6.791, 16.623], [9.821, 7.22, 19.192], [8.672, 1.758, 17.251], [8.821, 9.044, 17.388], [4.831, 9.01, 20.902], [4.062, 9.751, 17.483], [4.242, 0.423, 15.184], [7.437, 3.033, 11.946], [11.028, 1.826, 15.76], [3.757, 3.648, 14.353], [10.462, 2.821, 14.257]]}, "run_times": ["melt and quench of 2 cells with the learned potential PET-MAD, 64 runs (163 atoms): 2,093 to 5,482 s each on 4 vCPUs (AMD EPYC, Intel Xeon).", "r²SCAN relaxation, 128 runs (163 atoms): 359 to 2,235 s each on 16 vCPUs (AMD EPYC, Intel Xeon).", "HSE06 single point, 4 runs (163 atoms): 521 to 1,198 s each on 16 vCPUs (AMD EPYC, Intel Xeon)."]}